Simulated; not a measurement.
{"formula": "ZnSiAs2", "space_group": "I-42d", "property": "point defect", "of": {"defect": "Zn on Si's site"}, "method": {"name": "r²SCAN supercell at one k-point, searched from several starting structures in PBEsol, corrected for its size, and set against HSE06's band edges", "program": "VASP 6.6.1, with our DFT code for the band edges and the permittivity, and pydefect 0.10.1 for the correction", "known_error": "This sort of defect wasn't checked systematically, but donors' levels deeper than 0.1 eV were 0.4 eV from measured ones on average, and anion vacancies' 0.6 eV; formation energies were 0.5 eV off for Schottky and Frenkel pairs, nearly all in halides, and a like calculation of neutral oxygen vacancies was 0.8 eV off."}, "notes": ["Charges from +2 to −2 were calculated, in a supercell of 48 atoms whose images lie 10.4 Å apart. There, at one mean-value k-point, away from Γ, VASP relaxed twelve defect structures with PBEsol, and then, with r²SCAN, the best at each charge that the defect held. A relaxation stops, often at its first step in the second functional, once it is predicted to gain under 4 meV more in the first or 8 meV in the second, and that gain is counted. One that runs out of steps may have up to 50 meV left. The size correction (after Kumagai and Oba) uses a static permittivity of 12.6.", "The remaining notes are on the crystal's structure and ground state.", "The gap in r²SCAN is typically 20 to 30% too narrow, by our tests."], "caution": "Some of these results are doubtful; see the notes after them.", "structure": {"cell": {"a": 5.606, "c": 10.926}, "sites": [["Zn", "4a", 0, 0, 0], ["Si", "4b", 0, 0, 0.5], ["As", "8d", 0.2628, 0.25, 0.125]], "relaxed_in": "r²SCAN", "starting_structure": "a calculated one from the Materials Project"}, "values": {"host_band_gap_eV": 1.77, "stable_charges": [0, -1, -2], "transition_levels": [{"charges": "0/-1", "above_valence_band_eV": 0.13, "below_conduction_band_eV": 1.64, "kind": "probably a shallow acceptor"}, {"charges": "-1/-2", "above_valence_band_eV": 0.44, "below_conduction_band_eV": 1.32}], "formation_energy_with_fermi_level_at_valence_band_top_eV": {"0": 1.25, "-1": 1.38, "-2": 1.82}, "formation_energy_with_fermi_level_in_mid_gap_eV": 0.06, "growth_for_these_energies": {"favours_the_defect": "most", "chemical_potentials_from_elements_at_0_K_eV": {"Zn": -0.22, "Si": -0.45}, "in_equilibrium_with": ["solid Zn₃As₂ from the Materials Project", "solid ZnAs₂ from the Materials Project"]}, "opposite_growth": {"chemical_potentials_from_elements_at_0_K_eV": {"Zn": -0.62, "Si": 0.0}, "in_equilibrium_with": ["solid SiAs (structure by analogy)"], "adds_to_formation_energy_eV": 0.85}, "unpaired_electrons": {"0": 0, "-1": 1, "-2": 0}}, "ground_state": {"method": "r²SCAN", "program": "our DFT code", "energy_above_hull_meV_per_atom": 0, "magnetic_order": "none"}, "notes_on_the_results": {"notes": ["Aligned by the mean electrostatic potential, HSE06's valence-band top lies 0.22 eV below r²SCAN's, and its conduction-band bottom 0.12 eV above r²SCAN's, whose gap is 1.43 eV with the supercell's settings. Unless it is said below, a deep level stays put while those edges move, so its depth changes by that edge's shift.", "At a charge of 0 and −1 the hole has a wide orbital made of the band's own states, so that hole's energy is counted from the valence-band top, and moves with it from r²SCAN to HSE06.", "At a charge of −2, it has 4 As at 2.41 Å, where Si had 4 As at 2.37 Å. At a charge of −1, with one unpaired electron, it has 4 As at 2.39 to 2.45 Å, where Si had 4 As at 2.37 Å. At a charge of 0, it has 4 As at 2.38 to 2.47 Å, where Si had 4 As at 2.37 Å.", "The following capture's numbers are only for information, and aren't settled, since a carrier has a wide orbital, which so small a cell confines. At a charge of −1 the defect can capture an electron from the conduction-band bottom, which frees 1.32 eV. The atoms then move, by 1.0 amu^½ Å in mass-weighted distance, and give 0.10 eV to phonons, so the emission peaks at 1.23 eV. Of that relaxation, 0.03 eV is the correction for the cell's size, mostly for the ions' polarisation beyond it. The motion and its forces are only those within the cell. They relax too little within the cell for the phonons' energy to be told from noise, but by a classical estimate the band is 0.17 eV wide at half its height at 300 K. As it came, that energy is 31 meV, for a Huang–Rhys factor of 3.1, which is only for information. The two states' parabolas cross 3.9 eV up, which is the classical barrier to capture without light. Any error in HSE06's gap passes into these energies.", "With the Fermi level at the valence-band top, the formation energy is 2.02 eV at a charge of +2 and 1.50 eV at +1. By these runs those charges are never stable, and in a larger cell the defect may not keep them.", "With the Fermi level less than 0.86 eV below the conduction-band bottom its energy is below zero, so it would form until it had pushed the Fermi level back.", "The level (0/−1) is probably shallow, since nearly all of its depth is the correction for the cell's size. Only the nearest neighbours are listed, so longer bonds may be left out."]}, "run_times": {"this_property": ["Our DFT code, r²SCAN single point (8 atoms, 75 k-points): 4 s on 4 vCPUs (AMD EPYC).", "Our DFT code, HSE06 single point with band energies (8 atoms, 5×5×5 k-mesh, bands at 3 k-points): 44 s on 16 vCPUs (AMD EPYC).", "Our DFT code, r²SCAN single point with band energies (8 atoms, 5×5×5 k-mesh, bands at 4 k-points): 4 s on 4 vCPUs (AMD EPYC).", "Our DFT code, r²SCAN DFPT Γ-point phonons, permittivity and Born charges with their ground state (8 atoms, 147 k-points, 9×9×9 k-mesh for the density and further k-points of its own for the field's response): 49 s on 16 vCPUs (AMD EPYC).", "pydefect, finite-size charge corrections, 14 runs: 1 to 3 s each on 4 vCPUs (AMD EPYC), summing to 28 s.", "Its runs, timed or not, include those on the perfect crystal, and any on an element, but not those behind its hull of competing phases."]}}